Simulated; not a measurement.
{"formula": "MnAlGe", "space_group": "P4/nmm", "property": "dilute substitutional solute", "of": {"solute": "Ga"}, "method": {"name": "r²SCAN supercell, relaxed in a fixed cell and corrected for its strain", "program": "dft", "known_error": "In pure non-magnetic metals, plain r²SCAN missed 22 measured heats of solution by 0.13 eV on average and up to 0.5, 32 changes of volume by 0.6 Å³ and up to 3.8, with transition metals' the worst, and 18 bindings with a vacancy by 0.07 eV and up to 0.2, and all three heats at saturation were 0.3 to 0.7 eV too high; no compound was checked; no magnet was checked in this functional."}, "notes": ["One atom of Ga took the place of one of Al or Ge or Mn in a ferromagnetic supercell of 48 atoms that repeats every 9.8 Å, and the atoms were relaxed in the fixed cell. Each of three unlike sites was calculated.", "The remaining notes are on the crystal's structure and ground state.", "r²SCAN can give a metal moments that are too large, or that the real one lacks, and can choose the wrong order."], "structure": {"origin_choice": 2, "cell": {"a": 3.859, "c": 5.981}, "sites": [["Mn", "2a", 0.75, 0.25, 0], ["Al", "2c", 0.25, 0.25, 0.2997], ["Ge", "2c", 0.25, 0.25, 0.7182]], "relaxed_in": "r²SCAN", "starting_structure": "a measured one from the Crystallography Open Database"}, "values": {"replaces": "Al", "heat_of_solution_from_its_element_eV": -0.03, "chemical_potential_of_the_replaced_atom_for_that_heat_from_its_element_eV": -0.34, "replaces_at_saturation": "Ge", "heat_of_solution_at_saturation_eV": 0.02, "change_of_volume_Å3_per_solute_atom": 0.7}, "ground_state": {"method": "r²SCAN", "program": "dft", "energy_above_hull_meV_per_atom": 20, "magnetic_order": "ferromagnetic"}, "notes_on_the_results": {"notes": ["Its heat of solution on Al is −0.03 eV, counted from α-Ga (space group Cmce). That is for the growth of the host that favours the solute most, with a chemical potential, counted from the element at 0 K, of −0.34 eV for Al, in equilibrium with elemental Ge, solid MnAl from the Materials Project and solid Mn₅Ge₃ from the Materials Project. The heat would be −0.03 eV on Ge and 1.09 eV on Mn, in the growth that favours each. So those differences needn't be site preferences. The Ga prefers the site of Al to that of Ge by under 0.01 eV where the host is grown poorest in Al, and the site of Ge to that of Al by 0.18 eV where it is poorest in Ge or Mn. At saturation the heat on Ge is 0.02 eV, with chemical potentials, counted from the elements at 0 K, of −0.05 eV for Ga and 0.00 eV for Ge, in equilibrium with elemental Ge, solid MnAl from the Materials Project, solid Mn₃Al₅ from Alexandria and solid MnGa₄ from the Materials Project. That heat depends on how stable solid Mn₃Al₅ really is, for which only a predicted structure was used. With little or no cost even then, it may dissolve far beyond the dilute limit, or form a compound that isn't listed.", "With the Ga on Al, relaxing moves the nearest atoms: 5 Ge by 0.01 Å outwards on average; 4 Mn by 0.01 Å inwards. The Ga stays on the site, and as nearest neighbours has 5 Ge at 2.49 to 2.75 Å and 4 Mn at 2.64 Å. By the cell's stress and the host's bulk modulus, each atom of Ga would swell the crystal by 0.7 Å³, or 5% of a mean atom's volume. The Ga has next to no moment. It changes the crystal's net moment by +0.09 μB.", "On Ge the Ga would change the volume by −1.2 Å³, and has 5 Al at 2.50 to 2.70 Å and 4 Mn at 2.58 Å. On Mn it would change the volume by +8.3 Å³, and has 4 Mn at 2.60 Å, 4 Ge at 2.69 Å and 4 Al at 2.72 Å.", "No site between the atoms was calculated. Each cell was relaxed again after the Ga had been pushed 0.3 Å off its place, so that no symmetry could hold it. That gained no more than 0.02 eV. A lower form may still have been missed. Zero-point motion and the entropy of vibrations are left out."]}, "run_times": {"this_property": ["Choice of a supercell: 4 s on 16 vCPUs (AMD EPYC).", "r²SCAN single point (6 atoms, 1,536 k-points, spin-polarised): 21 s on 4 vCPUs (Intel Xeon 6975P-C).", "r²SCAN single point, 2 runs (6 atoms, 1,536 k-points, spin-polarised): 19 to 20 s each on 4 vCPUs (AMD EPYC).", "r²SCAN single point, 3 runs (48 atoms, 192 k-points, spin-polarised): 1.7 to 2.1 min each on 16 vCPUs (AMD EPYC), summing to 5.8 min.", "r²SCAN relaxation in a fixed cell, 9 runs (48 atoms, 3×3×3 k-mesh, spin-polarised): from 36 s (3 steps) to 1.9 min (5 steps) on 16 vCPUs (AMD EPYC), summing to 8.8 min.", "Together these used 4.0 vCPU-hours.", "Its runs, timed or not, include those on the perfect crystal, but not any shared ones behind its elements' energies and its competing phases."]}}